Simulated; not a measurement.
{"formula": "Mg30ZnCoO32", "space_group": "P4/mmm", "property": "orbital make-up of the electronic states", "method": {"name": "r²SCAN+U (U = 2.3 eV on Co), with Löwdin's projections of the states", "program": "our DFT code", "known_error": "In our tests on eleven compounds of Cr to Ni, VASP's U, which acts on other orbitals than our DFT code's, gave the d states 1 to 9 points more of the valence edge, in one made the lowest empty state another band's, and moved the d states' centre up by up to 0.4 eV and the anion's p down by up to 0.6 in the five where those were compared, while another choice of orbitals often changes a share by 10 to 60% of itself."}, "notes": ["Our DFT code projects the states on free atoms' orbitals, made orthogonal by Löwdin's method, and our own script averages over energy, so counts and shares are approximate.", "A shell's centre is the mean energy of the middle 80% of its filled states, over all its element's atoms, and its marks are the means around their 10% and 90% points. Its count includes its share of the bonds, so a formally empty shell has one too.", "What a shell has below the lowest energy that is counted, as in the 2s bands of N, O and F, is left out, so its count can be short.", "In our tests against measurement (in arXiv:1505.05245 and arXiv:2007.11150), r²SCAN put the d states of Zn and Cd 1.6 to 3.2 eV too high.", "Energies are from the valence-band top, and states are counted down to −12 eV, or −17 for Zn 3d. A shell may have gaps between its marks, so its centre is a mean and needn't be a level. Weight in a distant band can pull a mark far out, and the centre too.", "The U lowers the filled states of the shell that it acts on and raises the empty ones, so these figures depend on its size.", "The shares of the highest filled and the lowest empty state are means over any states that are degenerate with them. Those within 0.3 eV can differ, since a flatter band nearby can outweigh that state.", "The rest of the states lies in shells that aren't named, such as most elements' outer s, or in no orbital, as between the atoms. Most metals' empty p shells aren't projected on, so their neighbours' counts and shares take in part of that weight.", "The remaining notes are on the crystal's structure and ground state.", "In our tests on oxides, the gap in r²SCAN with a U missed measured ones by 0.5 eV on average, and was about as often too wide as too narrow.", "r²SCAN+U can choose the wrong magnetic order, or give one to a crystal that really has none."], "caution": "The crystal's structure or ground state is in some doubt; see the notes after the results.", "values": {"filled_shells": {"Zn 3d": {"electrons_per_atom": 9.9, "centre_eV": -4.69, "lower_mark_eV": -5.3, "upper_mark_eV": -2.3}, "Co 3d": {"electrons_per_atom": 7.2, "centre_eV": -2.3, "lower_mark_eV": -4.9, "upper_mark_eV": 0.0}, "O 2p": {"electrons_per_atom": 5.5, "centre_eV": -2.56, "lower_mark_eV": -4.6, "upper_mark_eV": -1.2}}, "shares_within_0.3_eV_of_the_valence_band_top_percent": {"Co 3d": 50, "O 2p": 47, "the rest": 2}, "shares_within_0.3_eV_of_the_conduction_band_bottom_percent": {"Co 3d": 93, "O 2p": 5, "the rest": 2}, "shares_of_the_highest_filled_state_percent": {"Co 3d": 71, "O 2p": 28, "the rest": 1}, "shares_of_the_lowest_empty_state_percent": {"Co 3d": 93, "O 2p": 5, "the rest": 2}, "other_spins_edge_below_the_valence_band_top_eV": 0.02, "other_spins_edge_above_the_conduction_band_bottom_eV": 1.05, "top_and_bottom_have_opposite_spins": false}, "structure": {"cell": {"a": 8.417, "c": 8.417}, "sites": [["Mg", "1a", 0, 0, 0], ["Mg", "1c", 0.5, 0.5, 0], ["Mg", "2e", 0, 0.5, 0.5], ["Mg", "2f", 0, 0.5, 0], ["Mg", "4j", 0.25, 0.25, 0], ["Mg", "4k", 0.25, 0.25, 0.5], ["Mg", "8s", 0.25, 0, 0.2501], ["Mg", "8t", 0.25, 0.5, 0.2501], ["Zn", "1b", 0, 0, 0.5], ["Co", "1d", 0.5, 0.5, 0.5], ["O", "2g", 0, 0, 0.2471], ["O", "2h", 0.5, 0.5, 0.247], ["O", "4i", 0, 0.5, 0.2497], ["O", "4l", 0.2501, 0, 0], ["O", "4m", 0.2526, 0, 0.5], ["O", "4n", 0.2499, 0.5, 0], ["O", "4o", 0.2473, 0.5, 0.5], ["O", "8r", 0.25, 0.25, 0.2504]], "relaxed_in": "r²SCAN+U (U = 2.3 eV on Co)", "starting_structure": "a calculated one from the Materials Project"}, "ground_state": {"method": "r²SCAN+U", "program": "our DFT code", "energy_above_hull_meV_per_atom": 3, "magnetic_order": "ferromagnetic", "kind_of_order_is_decided_in_this_method": false}, "notes_on_the_results": {"notes": ["The remaining notes are on the crystal's structure and ground state.", "The magnetic order is undecided, since the lowest states are too close to rank with confidence. The spins lie 8.4 Å or more apart and hardly couple, so they would be paramagnetic at all but the lowest temperatures.", "The electrons with a U may settle in several states, and this is the lowest that a search found in this cell."]}, "run_times": {"this_property": ["Our DFT code, r²SCAN+U single point with density of states (64 atoms, 3×3×3 k-mesh, 7×7×7 k-mesh for the density of states, spin-polarised): 3.5 min on 16 vCPUs (AMD EPYC)."]}}